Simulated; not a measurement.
{"formula": "Ge4Te3Se", "space_group": "R3m", "property": "band gap's change with temperature", "method": {"name": "the non-adiabatic theory of Allen, Heine and Cardona, with r²SCAN's electrons and harmonic phonons from displaced atoms in a supercell, and a learned potential's thermal expansion", "program": "VASP 6.6.1, with our DFT code for the Born charges, the electronic permittivity and the expansion's effect on the gap; UPET 0.3.1 for the learned potentials; phonopy 4.13.0 to test the phonons; and our own scripts for the force constants, the longest polar waves, Fröhlich's estimate and the expansion", "known_error": "In our tests on tetrahedral group IV, III–V and II–VI semiconductors, 12 slopes near 300 K were typically 12% off measurement, mostly too gentle, and 15 zero-point shifts 40% off (most against the values in Miglio et al., arXiv:2011.12765), mostly too large in size, but other crystals may err far more: in LiH the method missed nearly all of the gap's measured fall from 0 to 300 K."}, "notes": ["Each shift, and each change of the cell, is from the static crystal, whose atoms are at rest. A band edge's shift is positive upward in energy. The edges' wave vectors are the ground state's, and a real or warm crystal may order its valleys otherwise. Excitons, spin–orbit coupling and the phonons' anharmonicity are left out.", "The thermal expansion is by the quasi-harmonic approximation to first order, in the learned potential PET-OMAD, on a structure that the potential relaxed and DFT didn't. Its strains are put on the cell that is given, and DFT gives their effect on the gap.", "Such potentials' expansions are typically 10 to 20% off measurement, and sometimes far more, and they often err on which axis expands more.", "The phonons were calculated in one supercell, of 64 atoms and with one wave vector for its electrons, and interpolated to a mesh of 12×12×12, with a correction for longer polar waves.", "The interpolation has the atoms' dipoles but not their quadrupoles, which overstates the piezoelectric coupling to sound, and can steepen the gap's fall by a few hundredths of a meV/K.", "With Te, spin–orbit coupling can change an edge and its shift.", "The vibrations are calculated without rVV10, in the cell that was relaxed with it.", "Fröhlich's binding, αħω, is what the field of the polar phonons alone would give a carrier at its band edge, and is only for comparison. Its mass is the square of the mean of √m over directions and over the edge's bands, a polar phonon's energy from the edge.", "A band edge's k is in the reciprocal vectors of the cell that is given.", "The gap at 300 K is the ground state's gap without spin–orbit coupling plus the shift, so it has that gap's error.", "The remaining notes are on the crystal's structure and ground state.", "The ground state's two gaps alone don't show whether spin–orbit coupling has inverted the bands."], "caution": "Some of these results are doubtful; see the notes after them.", "structure": {"cell": {"a": 8.236, "c": 10.785}, "sites": [["Ge", "3a", 0, 0, 0], ["Ge", "9b", 0.1575, 0.8425, 0.3335], ["Te", "9b", 0.1664, 0.8336, 0.802], ["Se", "3a", 0, 0, 0.4559]], "relaxed_in": "r²SCAN+rVV10", "starting_structure": "an ordered model of a disordered alloy, made by putting other elements into a structure from the Materials Project or the Crystallography Open Database and relaxing it with the learned potential PET-OMat"}, "values": {"slope_at_300_K_meV_per_K": -0.11, "zero_point_shift_meV": -19, "shift_at_300_K_meV": -43, "change_from_0_to_300_K_meV": -24, "band_gap_at_300_K_in_r²SCAN+rVV10_eV": 0.29, "by_vibrations_at_a_fixed_lattice": {"slope_at_300_K_meV_per_K": -0.09, "zero_point_shift_meV": -16, "shift_at_300_K_meV": -36}, "by_thermal_expansion": {"slope_at_300_K_meV_per_K": -0.02, "zero_point_shift_meV": -4, "shift_at_300_K_meV": -7}, "valence_edge_at_a_fixed_lattice": {"at": "the zone-boundary point k = (0, 0, 1.5)", "slope_at_300_K_meV_per_K": -0.03, "zero_point_shift_meV": 2, "shift_at_300_K_meV": -6}, "conduction_edge_at_a_fixed_lattice": {"at": "a point near k = (0, 0.91, 0.51)", "slope_at_300_K_meV_per_K": -0.12, "zero_point_shift_meV": -14, "shift_at_300_K_meV": -42}, "frohlich_coupling": {"hole": 0.13, "electron": 0.27}, "frohlich_binding_meV": {"hole": 2, "electron": 5}, "frohlich_mass_m_e": {"hole": 0.091, "electron": 0.36}, "mean_electronic_permittivity": 36.1, "mean_static_permittivity": 90.7, "mean_polar_phonon_meV": 19, "mean_phonon_meV": 14, "rms_displacement_along_one_axis_pm": {"Ge": {"0 K": 4.9, "300 K": 11.8}, "Se": {"0 K": 4.8, "300 K": 12.1}, "Te": {"0 K": 4.0, "300 K": 10.2}}, "volume_change_in_a_learned_potential_percent": {"0 K": 0.09, "300 K": 0.12}, "axes_change_at_300_K_in_a_learned_potential_percent": {"a": 0.18, "c": -0.23}}, "ground_state": {"method": "r²SCAN+rVV10", "program": "our DFT code", "energy_above_hull_meV_per_atom": 47, "band_gap_eV": 0.33, "band_gap_with_spin_orbit_eV": 0.27, "magnetic_order": "none"}, "notes_on_the_results": {"notes": ["Relaxed again for the vibrations, in the same cell, the atoms move by up to 0.01 Å.", "A second learned potential, PET-MAD, gives its own expansion, likewise of a structure that it relaxed, which moves the gap by −12 meV at 0 K and −2 meV at 300 K, with a slope of +0.008 meV/K.", "Halving that mesh moves the shifts at 0 and 300 K by 8 and 0 meV, and the slope by 0.03 meV/K.", "Another valley lies close to the valence edge, and may shift differently.", "The conduction edge's shift was taken 0.08 Å⁻¹ from it, at the nearest point that the sums' meshes hold, which makes it less sure.", "The gap is narrower than any on which the supercell's one wave vector has been tested, so that may screen the vibrations wrongly.", "In VASP's runs for the vibrations, the gap between the wave vectors of the ground state's edges is 0.36 eV before any shift.", "The remaining notes are on the crystal's structure and ground state.", "In r²SCAN+rVV10, a gap as narrow as this crystal's is often half the real one, or less."]}, "run_times": {"this_property": ["Our DFT code, r²SCAN single point (8 atoms, 196 k-points): 7 s on 4 vCPUs (AMD EPYC).", "Our DFT code, r²SCAN DFPT permittivity and Born charges with their ground state (8 atoms, 196 k-points, 2,000-point k-mesh for the density and further k-points of its own for the field's response): 3.4 min on 16 vCPUs (AMD EPYC).", "The learned potential PET-OMAD, relaxation, and quasi-harmonic phonons in supercells (8-atom unit cell): 1.8 min on 4 vCPUs (AMD EPYC).", "Our DFT code, r²SCAN+rVV10 single point, 7 runs (8 atoms, 196 k-points): 10 to 13 s each on 4 vCPUs (AMD EPYC), summing to 81 s.", "Our DFT code, r²SCAN+rVV10 single point with band energies, 9 runs (8 atoms, 108 k-points): from 9 s (bands at 1 k-point) to 14 s (bands at 28 k-points) on 4 vCPUs (AMD EPYC), summing to 1.9 min.", "The learned potential PET-MAD, relaxation, and quasi-harmonic phonons in supercells (8-atom unit cell): 1.9 min on 4 vCPUs (AMD EPYC)."]}}